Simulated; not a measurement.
{"formula": "GaAs", "space_group": "Pa-3", "property": "lattice thermal conductivity", "of": {"temperature_K": 600}, "method": {"name": "the phonons' Boltzmann equation with three-phonon, four-phonon and isotope scattering but none by electrons, and wave-like tunnelling between branches, on forces from r²SCAN", "program": "The DFT code, phono3py 4.13 and FourPhonon 1.3, with our own scripts for the force constants", "known_error": "In our test of r²SCAN near 300 K on 44 crystals that are bonded in three dimensions, it lay typically 13% above single crystals' measured values and 50% above polycrystals', and one in ten was off by a factor of 2. None of those was a metal or a magnet, or held hydrogen."}, "notes": ["The conductivity is a mean over directions, for the perfect lattice as it is at 0 K, whether or not that survives to this temperature.", "The force constants were fitted to the forces in 54 randomly displaced supercells, without the long-range forces of Born charges, which need a gap.", "In r²SCAN the crystal has no gap, or one of under 0.1 eV. Heat that electrons carry, which is most of a good metal's, is left out, and so is their scattering of phonons. In our test, InAs, InSb and black phosphorus, whose calculated gaps are under 0.1 eV, came within 13% of their measured conductivities. Cu, TiC and θ-TaN came within 15% of the lattice's part in published calculations that have that scattering, but W was 4 times as high. Al was about 2 to 3.5 times as high as published even without it. TiN, HfN, TaC and NbC, which were checked for their high values, were 4 to 9 times as high as published lattice parts.", "The strongest bonds set the cubic forces' share, which says little of a loosely held atom.", "The carriers' medians are weighted by the heat that each mode carries, and that of the free path needn't be the product of the other two. These medians follow whichever modes still carry the heat, so more scattering can raise them.", "Branches are counted from the lowest at each wavevector.", "The phonons' mesh has 343 wavevectors, and a listed mode's share of the heat is that of all its equivalent wavevectors together. The modes nearest Γ also stand for the longer waves that the mesh misses, so their shares, and those of the lowest frequencies, depend on the mesh.", "Tunnelling between branches is in the conductivity, and is left out of the shares of the heat and of the medians.", "The grains' walls are taken to scatter every phonon.", "The heat capacity and the diffusivity too are the vibrations' alone.", "The supercells' electrons are smeared by 0.2 eV, which weakens any anomaly that comes from the Fermi surface.", "Wavevectors q are in the reciprocal axes of the conventional cell."], "caution": "The crystal's structure or ground state is in some doubt; see the notes after the results.", "values": {"conductivity_W_per_m_K": 6.7, "isotopically_pure_conductivity_W_per_m_K": 6.7, "conductivity_in_100_nm_grains_W_per_m_K": 3.7, "frequency_below_which_heat_is_carried_in_100_nm_grains_cm-1": {"50%": 60, "90%": 140}, "percent_of_heat_by_the_lowest_three_branches_in_100_nm_grains": 60, "lattice_thermal_diffusivity_mm2_per_s": 3.5, "isochoric_heat_capacity_MJ_per_m3_K": 1.93, "heat_carriers": {"median_free_path_nm": 83, "median_speed_km_per_s": 2.6, "median_lifetime_ps": 33, "percent_of_heat_capacity_that_carries_half_the_heat": 0.78}, "frequency_below_which_heat_is_carried_cm-1": {"50%": 46, "90%": 118}, "percent_of_heat_by_frequency_cm-1": {"0 to 40": 35, "40 to 60": 34, "60 to 80": 12, "80 to 100": 5, "100 to 120": 5, "120 to 140": 4, "140 to 160": 1, "160 to 180": 1, "over 180": 4}, "percent_of_heat_by_branch": {"1": 28, "2": 26, "3": 23, "4": 3, "5": 1, "6": 1, "7 to 48": 20}, "modes_that_carry_the_most_heat": [{"branch": 3, "at": "q = (1/7, 0, 0)", "equivalent_wavevectors": 6, "frequency_cm-1": 33, "speed_km_per_s": 4.7, "lifetime_ps": 63, "percent_of_heat": 8.6}, {"branch": 3, "at": "q = (1/7, 1/7, 0)", "equivalent_wavevectors": 12, "frequency_cm-1": 46, "speed_km_per_s": 4.5, "lifetime_ps": 36, "percent_of_heat": 7.7}, {"branch": 1, "at": "q = (1/7, 1/7, 0)", "equivalent_wavevectors": 12, "frequency_cm-1": 28, "speed_km_per_s": 2.7, "lifetime_ps": 82, "percent_of_heat": 6.3}, {"branch": 2, "at": "q = (1/7, 1/7, 0)", "equivalent_wavevectors": 12, "frequency_cm-1": 28, "speed_km_per_s": 2.7, "lifetime_ps": 59, "percent_of_heat": 4.6}, {"branch": 1, "at": "q = (1/7, 0, 0)", "equivalent_wavevectors": 6, "frequency_cm-1": 20, "speed_km_per_s": 2.8, "lifetime_ps": 92, "percent_of_heat": 4.6}, {"branch": 2, "at": "q = (1/7, 0, 0)", "equivalent_wavevectors": 6, "frequency_cm-1": 20, "speed_km_per_s": 2.8, "lifetime_ps": 92, "percent_of_heat": 4.5}, {"branch": 2, "at": "q = (2/7, 1/7, 1/7)", "equivalent_wavevectors": 24, "frequency_cm-1": 46, "speed_km_per_s": 2.4, "lifetime_ps": 31, "percent_of_heat": 2.9}, {"branch": 3, "at": "q = (1/7, 1/7, 1/7)", "equivalent_wavevectors": 8, "frequency_cm-1": 56, "speed_km_per_s": 4.4, "lifetime_ps": 24, "percent_of_heat": 2.9}], "heat_capacity_weighted_anharmonic_linewidth_percent_of_frequency": 1.8, "cubic_forces_at_classical_thermal_displacements_percent_of_harmonic": 23, "four_phonon_percent_of_heat_carrying_phonons_scattering": 11, "tunnelling_percent_of_conductivity": 4}, "structure": {"cell": {"a": 6.961}, "sites": [["Ga", "8c", 0.1573, 0.1573, 0.1573], ["As", "8c", 0.3574, 0.3574, 0.3574]], "relaxed_in": "r²SCAN", "starting_structure": "a calculated one from the Open Quantum Materials Database"}, "ground_state": {"method": "r²SCAN", "program": "dft", "energy_above_hull_meV_per_atom": 164, "magnetic_order": "none"}, "notes_on_the_results": {"notes": ["The conductivity would be 14% higher without four-phonon scattering, and 2% lower in the relaxation-time approximation.", "Our own correction for the longest sound waves, which phono3py's mesh samples poorly, gives 15% of the conductivity.", "Tunnelling isn't calculated again for the mean values without four-phonon scattering, with one isotope of each element and in grains, but is held at 0.25 W/(m K).", "By the fitted force constants, the lowest optical mode at Γ is 72 cm⁻¹, with 51% of its kinetic energy on Ga and 49% on As; and the lowest mode of the waves that double the cell, at X, is 57 cm⁻¹, moving the atoms mostly across the wavevector, with 51% of its kinetic energy on Ga and 49% on As.", "A separate calculation of its harmonic spectrum, by frozen waves, found no imaginary mode at its own wavevectors.", "The remaining notes are on the crystal's structure and ground state.", "The crystal lies 164 meV per atom above another structure of this formula, a measured one (COD 9008845) in space group F-43m.", "The ground state's bands, in r²SCAN, touch or overlap only slightly, and that functional can close a real gap."]}, "run_times": {"this_property": ["Drawing of randomly displaced supercells: 2 s on 4 vCPUs (AMD EPYC).", "r²SCAN single point, 58 runs: from 29 s (48 atoms, 18 k-points) to 2.3 min (80 atoms, 12 k-points) on 16 vCPUs, summing to 61 min.", "phono3py and FourPhonon, phonon Boltzmann transport with three-phonon scattering and randomly sampled four-phonon processes, after a fit of force constants to given forces (16 atoms, 343 three-phonon q-points): 92 s on 16 vCPUs (AMD EPYC).", "Together these used 17 vCPU-hours."]}}